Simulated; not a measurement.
{"formula": "CoZn", "space_group": "P4/nmm", "property": "Bader charges", "method": {"name": "r²SCAN, with Bader's analysis of the density", "program": "our DFT code", "known_error": "In our tests on over 100 crystals, our DFT code's and VASP's mean charges of an element differed by 0.01 e in the median, and by about 0.3 e at most, in perchlorates, where our DFT code's match a calculation with all the electrons."}, "notes": ["A Bader charge is not an oxidation state: in a salt it's usually smaller, and in an alloy it also counts how the atoms share the space.", "Our own script averages the atoms' charges, and gives any maximum of the density on a bond between two like atoms of a non-metal or metalloid to those atoms.", "Electrons between the atoms, as in an electride, count as an atom's unless the density has a maximum there.", "The remaining notes are on the crystal's structure and ground state.", "r²SCAN puts the magnetic metals Cr, Fe and Co too low in energy beside many of their compounds, so one that has been made can seem unstable, most of all where that element is among its competing phases.", "r²SCAN can give a metal moments that are too large, or that the real one lacks, and can choose the wrong order."], "structure": {"origin_choice": 2, "cell": {"a": 2.771, "c": 6.366}, "sites": [["Co", "2c", 0.25, 0.25, 0.1026], ["Zn", "2c", 0.25, 0.25, 0.6429]], "relaxed_in": "r²SCAN", "starting_structure": "a calculated one from the Alexandria database"}, "values": {"mean_charges_e": {"Co": -0.05, "Zn": 0.05}, "mean_basin_volumes_Å3": {"Co": 11.5, "Zn": 12.9}}, "ground_state": {"method": "r²SCAN", "program": "our DFT code", "energy_above_hull_meV_per_atom": 59, "magnetic_order": "ferromagnetic"}, "run_times": {"this_property": ["Our DFT code, r²SCAN single point with Bader charges (4 atoms, 4,332 k-points, spin-polarised): 71 s on 4 vCPUs (AMD EPYC)."]}}